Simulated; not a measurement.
{"material": "amorphous Sn₅₃Ga₃₈Zn₉ oxide", "nominal_atomic_percent": {"Ga": 13.97, "O": 63.24, "Sn": 19.49, "Zn": 3.31}, "how_its_cells_were_made": "The learned potential PET-MAD-S 1.6 cooled 6 melts of about 100 atoms (starting temperature 3300 to 4000 K) at 72 to 88 K/ps, with its pressure corrected to DFT's, to 45% of their starting temperature, and then to 300 K in a few ps. VASP, in r²SCAN+rVV10 without spin, then relaxed each glass's atoms and volume at 0 K. Springs kept the hot anions from pairing. So fast a quench leaves more disorder than a real glass has, and the composition may really crystallise or unmix.", "cells": 6, "density": {"method": "The volume that VASP's r²SCAN+rVV10 gave after the learned potential's quench.", "known_error": "It was 4% from the measured density (root mean square) in 45 oxide glasses and dense films.", "g_per_cm3": 6.17}, "thermal_conductivity": {"method": "Calculated by the harmonic theory of Allen and Feldman, in r²SCAN+rVV10 without spin, by our plane-wave PAW DFT code. That relaxed each cell's atoms again at its volume, to 0.003 eV/Å, and found its force constants by perturbation theory, at 500 eV and Γ. They were interpolated to 4×4×4 wavevectors, with the long-ranged forces of the Born charges. A mode's diffusivity sums its couplings to the others by the heat flux, and we gave that sum's delta function a Gaussian's standard deviation of 1.1 to 1.2 meV, which is four spacings of the lower half of the modes. The modes have Bose–Einstein statistics, and the structure is frozen at every temperature. Anharmonicity, the long free paths of sound waves, any electrons' heat and a film's interfaces are left out.", "known_error": "It usually reads low, and it failed its check on films. For about 55 bulk oxide glasses at room temperature, it gave a median 0.8 of the measured value, and 0.65 to 1.1 for eight in ten. About a quarter of those were measured as diffusivities, which we multiplied by our own heat capacities. For 19 oxide and nitride films the median was 0.8 too, but that range was 0.5 to 1.6, and it predicted the changes between one laboratory's films no better than assuming none. In–Zn and In–Ga–Zn oxides read 0.45 to 0.75, and no oxide of Hf or Zr could be checked. Other temperatures are nearly unchecked, and the cold values can be much lower still, as Si₃N₄'s was at 100 K.", "numerical_tests": "In tests on three to fourteen oxide cells each, other k-points, a higher cutoff or HSE06 moved the value at 300 K by under 2%. Twice the atoms moved Al₂O₃'s by 2%, and SiO₂'s by −1 ± 8%. VASP's force constants, with our own sum, agreed within 3% in two cells.", "cautions": ["Some of these results are doubtful; see the notes after them."], "at_300_k_w_per_m_k": 0.852, "its_standard_error_over_the_cells": 0.02, "by_cell_at_300_k_w_per_m_k": {"1": 0.909, "2": 0.882, "3": 0.831, "4": 0.845, "5": 0.887, "6": 0.758}, "thermal_diffusivity_at_300_k_mm2_per_s": 0.333, "by_temperature_w_per_m_k": {"100 K": 0.454, "150 K": 0.611, "200 K": 0.721, "250 K": 0.798, "300 K": 0.852, "400 K": 0.919, "500 K": 0.957, "600 K": 0.979}, "notes_on_the_results": {"cautions": ["In cell 2, some interpolated modes away from Γ are imaginary, and are left out."]}}, "minimum_thermal_conductivity": {"method": "Cahill and Pohl's formula, for comparison, with the speeds of sound from Voigt's averages of VASP's r²SCAN+rVV10 elastic constants. For those a learned potential proposed how the ions follow a strain.", "known_error": "For about 75 oxides and nitrides, the value at 300 K was a median 1.0 times the measured one, and 0.7 to 1.6 for eight in ten. Such cells' Young's moduli average about a fifth under the measured ones, so the speeds are probably a tenth low.", "longitudinal_and_transverse_speeds_km_per_s": [5.48, 2.8], "at_300_k_w_per_m_k": 1.0, "at_high_temperature_w_per_m_k": 1.2}, "thermodynamics": {"method": "Our harmonic sums over the same r²SCAN+rVV10 modes of our DFT code, at constant volume.", "known_error": "They weren't checked against measurements. They leave out anharmonicity, expansion, the glass transition and the configurational entropy.", "heat_capacity_j_per_g_k": {"100 K": 0.171, "150 K": 0.257, "200 K": 0.326, "250 K": 0.377, "300 K": 0.415, "400 K": 0.464, "500 K": 0.492, "600 K": 0.509}, "vibrational_entropy_at_300_k_j_per_k_and_mole_of_atoms": 19.5, "zero_point_energy_mev_per_atom": 69.0}, "vibrations": {"method": "Our sums over the same harmonic r²SCAN+rVV10 modes and Allen–Feldman diffusivities of our DFT code, with the cells pooled. A participation ratio is 1 where all atoms share a mode's energy equally.", "known_error": "They weren't checked against measurements. In four cells of various glasses, VASP's wavenumbers agreed within about 5 cm⁻¹ (root mean square). So small a cell describes the lowest band poorly, and overstates a localised mode's participation ratio.", "columns": ["per cent of the modes", "their mean diffusivity in mm²/s", "per cent of the conductivity at 300 K", "their mean participation ratio at Γ", "per cent of the infrared intensity at Γ, by the Born charges of every cell"], "by_wavenumber_per_cm": {"0 to 50": [1.2, 1.158, 5.5, 0.18, 0.1], "50 to 100": [6.6, 0.55, 14.3, 0.27, 0.7], "100 to 150": [10.1, 0.436, 17.1, 0.32, 1.8], "150 to 200": [9.6, 0.401, 14.6, 0.38, 3.8], "200 to 250": [9.4, 0.342, 11.7, 0.41, 6.3], "250 to 300": [8.5, 0.289, 8.5, 0.4, 8.7], "300 to 350": [7.0, 0.224, 5.1, 0.36, 7.3], "350 to 400": [5.5, 0.202, 3.4, 0.29, 9.1], "400 to 450": [5.7, 0.217, 3.5, 0.26, 10.8], "450 to 500": [5.9, 0.245, 3.8, 0.26, 11.5], "500 to 550": [5.9, 0.242, 3.4, 0.26, 12.5], "550 to 600": [5.5, 0.249, 3.0, 0.25, 9.1], "600 to 650": [5.4, 0.245, 2.7, 0.23, 7.3], "650 to 700": [4.9, 0.206, 1.8, 0.2, 4.7], "700 to 750": [4.4, 0.149, 1.0, 0.15, 3.5], "750 to 800": [3.0, 0.072, 0.3, 0.07, 1.9], "800 to 850": [1.2, 0.029, 0.0, 0.04, 0.8], "850 to 900": [0.1, 0.007, 0.0, 0.02, 0.1]}}, "dielectric_response": {"method": "Perturbation theory in r²SCAN+rVV10 by our DFT code, on a shifted 2×2×2 mesh, with the ions' part from the harmonic modes at Γ. One soft mode can dominate that part in a cell, so these are medians over every cell.", "known_error": "These weren't themselves checked against measurements. In 356 oxide cells both constants were a median 2% above those of a method in VASP, whose static constant erred by about 25% against measured oxides. That one was 1.6 to 1.8 times too high for five of nine films with much La or Zr, and only 0.4 to 0.6 of the four highest measured constants, those of Nb₂O₅, SrTa₂O₆, LaLuO₃ and a bismuth borate.", "electronic_dielectric_constant": 4.15, "static_dielectric_constant": 13.6, "mean_born_charges_e": {"Ga": 3.1, "O": -2.05, "Sn": 4.05, "Zn": 2.25}}, "run_times": ["r²SCAN+rVV10 relaxation, perturbation theory with a field and Allen–Feldman sums in our DFT code, 6 runs (98 to 103 atoms): 578 to 1,113 s each on 16 vCPUs (AMD EPYC)."]}